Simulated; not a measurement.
{"formula": "NbTe3O9", "space_group": "Cc", "property": "Bader charges", "method": {"name": "r²SCAN, with Bader's analysis of the density", "program": "our DFT code", "known_error": "In our tests on over 100 crystals, our DFT code's and VASP's mean charges of an element differed by 0.01 e in the median, and by about 0.3 e at most, in perchlorates, where our DFT code's match a calculation with all the electrons."}, "notes": ["Sites are numbered by element in the order of the structure's list, and are given only where an element's atoms differ by 0.05 e or more.", "A Bader charge is not an oxidation state: in a salt it's usually smaller, and in an alloy it also counts how the atoms share the space.", "Our own script averages the atoms' charges, and gives any maximum of the density on a bond between two like atoms of a non-metal or metalloid to those atoms.", "The values leave out spin–orbit coupling.", "The remaining notes are on the crystal's structure and ground state.", "r²SCAN can choose the wrong magnetic order, or give one to a crystal that really has none."], "caution": "The crystal's structure or ground state is in some doubt; see the notes after the results.", "values": {"mean_charges_e": {"Nb": 2.88, "Te": 2.56, "O": -1.17}, "charges_of_unlike_sites_e": {"Te1": 2.45, "Te2": 2.81, "Te3": 2.42, "O1": -1.06, "O2": -1.21, "O3": -1.19, "O4": -1.15, "O5": -1.12, "O6": -1.16, "O7": -1.22, "O8": -1.22, "O9": -1.22}, "mean_basin_volumes_Å3": {"Nb": 9.3, "Te": 16.7, "O": 15.1}}, "structure": {"cell": {"a": 13.608, "b": 7.012, "c": 9.464, "beta": 119.99}, "sites": [["Nb", "4a", 0, 0.2431, 0], ["Te", "4a", 0.0829, 0.2352, 0.4608], ["Te", "4a", 0.2306, 0.4872, 0.8189], ["Te", "4a", 0.3494, 0.0936, 0.0964], ["O", "4a", 0.0056, 0.1853, 0.1881], ["O", "4a", 0.0912, 0.0311, 0.9801], ["O", "4a", 0.1386, 0.3992, 0.0999], ["O", "4a", 0.1999, 0.2432, 0.7016], ["O", "4a", 0.2129, 0.2735, 0.4369], ["O", "4a", 0.3505, 0.3408, 0.0142], ["O", "4a", 0.3579, 0.3973, 0.33], ["O", "4a", 0.4026, 0.0246, 0.4691], ["O", "4a", 0.4912, 0.1243, 0.2821]], "relaxed_in": "r²SCAN", "starting_structure": "a calculated one from the Alexandria database"}, "ground_state": {"method": "r²SCAN", "program": "our DFT code", "energy_above_hull_meV_per_atom": 99, "magnetic_order": "antiferromagnetic"}, "notes_on_the_results": {"notes": ["The remaining notes are on the crystal's structure and ground state.", "Where a spin is spread over several atoms, as here, the gap in r²SCAN was typically about half of HSE06's in our tests.", "By the formula's charges, its Te has a partly filled s shell, so in the real crystal those ions may split into two valences, and have no moments. In our tests the lowest forms of BaBiO₃, SrBiO₃ and BiO₂ had two Bi sites and no moments."]}, "run_times": {"this_property": ["Our DFT code, r²SCAN single point with Bader charges (26 atoms, 108 k-points, spin-polarised): 2.5 min on 16 vCPUs (AMD EPYC)."]}}